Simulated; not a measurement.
{"property": "capture of carriers at a defect's level", "host": "bixbyite In₂O₃", "formula": "In2O3", "space_group": "Ia-3", "defect": "N on a site of O", "symbol": "N_O", "level": "(+2/+1)", "series": ["Capture at the levels of N_O in bixbyite In₂O₃", "Capture at the (+2/+1) level of N_O in bixbyite In₂O₃, alone and with a neighbouring defect", "Capture at the (+2/+1) level of defects on a site of O in bixbyite In₂O₃", "Capture at the (+2/+1) level of N on an anion's site, in several hosts"], "method": "Every value is calculated by DFT, and not measured, in our plane-wave PAW DFT code. Each is under its method's name: the screened hybrid HSE06; DD-r²SCAN, which is r²SCAN with a share of 1/ε∞ = 0.232 of unscreened exact exchange; the middle-range hybrid HISS; or plain r²SCAN, whose gap is too narrow. The cell has 160 sites, on r²SCAN's lattice, with one mean-value k-point and smooth cutoffs centred on 510 eV (HSE06 and HISS) and 540 eV (DD-r²SCAN and r²SCAN). Each charge's start came from a search of many sites, shapes and spins in r²SCAN and HSE06, on an earlier build. HSE06 relaxed those starts. To find two states that a downhill path joins, one charge's structure is then given the other charge and relaxed. Each method relaxed both states at those spins, and followed each along the line through the minima, with closed shells kept unpolarised. Lower electronic states were searched for at both minima's structures, and not at the other points. The points take a looser SCF tolerance than the default, which moved a test's energy by under 0.2 meV. Where the carrier leaves its orbital on the defect, the difference of the two curves is extended as a straight line. Levels have Kumagai and Oba's correction (Phys. Rev. B 89, 195205), and count from that method's own band edges. The ions beyond the cell are added, as a second vibration that a point charge displaces, to the relaxation energies, Huang–Rhys factors, light, barriers and cross-sections. Cross-sections follow Alkauskas, Yan and Van de Walle (Phys. Rev. B 90, 075202), on each method's anharmonic curves. All take HSE06's electron–phonon coupling with the bands within 26 meV of the edge, uncorrected for the cell's charge, and a point charge's Sommerfeld factor at HSE06's harmonic mean mass. That analysis is by our own code. There is no spin–orbit coupling, dispersion term, vibrational entropy or narrowing of the gap by vibrations.", "lab_check": {"result": "This kind missed most of the marks that were set before it was compared with measurements. Only its levels passed. The figures are HSE06's, mostly for Si, Ge and GaN, and no gate oxide or silicon nitride was checked.", "levels": "Passed in HSE06 and DD-r²SCAN, and missed in the other two. 55 of 57 were found, and missed by 0.13 eV on average (10% of the gap), and by up to 0.67. DD-r²SCAN's missed by 0.13, HISS's by 0.18 and r²SCAN's by 0.28. Differences within a host missed by 0.14 eV, which is 90% of their mean size, though those over 0.2 eV had the right sign in 93% of pairs. The only three in oxides (Ga₂O₃ and ZnO) were all about 0.4 eV too shallow (34 to 71% of their depth). HSE06's gaps of GaN and AlN are 8% too narrow, and the other hybrids' 5 to 16% too wide. Oxides' gaps may be further off.", "relaxation_energies": "Missed. 20 were too large by 0.17 eV on average (53% of the measured mean), as an offset and not a factor, and the other hybrids' were larger still. In GaN about 0.07 eV of that comes from how the measured ones are defined. Changes within a host were good to 28%, and those over 0.1 eV had the right sign in 96% of pairs. Ten phonon energies were 37% too low, largely as they leave out the ions beyond the cell.", "light": "Missed. All 16 energies were too low, by 0.45 eV on average (17%; DD-r²SCAN's missed by 12% and HISS's by 11%) and by up to 1.3 in ZnO, though changes over 0.2 eV within a host all had the right sign. Ten widths in GaN were within 11% on average, but their order was unreliable.", "cross_sections": "Missed badly. 30 of 44 got a value. The 16 that release under three times their relaxation energy were off by a median factor of 10, and by up to 10⁵. The other 14 were off by a median factor of about 6,000, and by up to 10¹⁰ or more, nearly all too low, as were all 7 at attractive centres.", "barriers": "Missed. The cross-sections' own had a value for only 11, which missed by 0.02 eV on average, or as much as their size. Of the 16 classical barriers on the curves, 8 were under 0.1 eV, and the rest were 0.12 to 2.3 eV. So a high barrier or a small cross-section here doesn't show that the real capture is slow."}, "known_error": "A random sample, of 69 levels of 25 defects, was repeated in HSE06 in a cell about twice as large, at one k-point. In gaps over 2 eV the levels moved by 0.3% of the gap on average, the relaxation energies by 1.5% of their mean and the barriers by 5% of theirs. In narrower gaps those were 1.3%, 7% and 27%, the last mostly in a few cases. Cross-sections typically moved under twofold, but at worst by over 10⁵ (in Ge). By the later, fuller set of those repeats, about one in nine distances between the minima, and one in seven Huang–Rhys factors, moved by 10% or more. Searching 26 crossings in all coordinates changed their barriers by about 20% of their mean, and lowered 5 by over 0.1 eV. In a small cell, VASP's HSE06 repeated 172 sums of the two relaxation energies to 0.3% of their mean in the wider gaps, and to 0.5% in the narrower. In one more it ended in another electronic state, and was 55% higher. A barrier that rests on an extended curve is rough. Searching 61 defects again, with three times the random moves, found a lower state at 7 of their 183 stable charges (4%).", "definitions": "Q is the mass-weighted distance along the straight line from the higher charge's minimum (x = 0) to the lower's (x = 1). A charge's relaxation energy is its energy at the other's structure above its own minimum. Its phonon energy is from the cell's curvature along Q about that minimum, and its Huang–Rhys factor counts the phonons in its relaxation. A barrier on the curves is the least classical energy at which the two states meet, with the carrier at its band's edge. Tunnelling or a crossing off the line can make a real activation energy far lower, and a repulsive centre's field adds to it. Marcus's is (released − λ)²/4λ, for the mean relaxation energy λ, where the two are within twofold. A capture is inverted if it releases more than the final charge's relaxation energy. Light's energies are vertical ones, between the level and that band's edge. They're given where they lie in the gap and both charges keep the carrier on the defect, and don't show that it glows. A width is at half height, for a Gaussian. It takes one vibration along the line for all those in the cell, and so is narrower than they would give wherever soft and stiff ones both take part. A cross-section is for direct capture by many phonons alone, into one final structure, and is the coefficient over √(3kT/m), with the density-of-states mass. It leaves out capture through excited or hydrogen-like states, other vibrations, Auger capture and light, so a real one can be far larger. The carrier is taken to be in its band, though many oxides trap holes by themselves. A host's atom between the sites, with an empty site beside it, has sometimes just swung aside by about 1 Å, with its bonds whole. A small v is a vacancy.", "notes_with_values_in_HSE06_unless_they_name_another_method": ["In this host HSE06 traps a hole with no defect, about 0.12 eV from its band's edge. So a defect binds one only by as much as its level is deeper than that."], "band_gap_eV": {"HSE06": 2.6, "DD-r²SCAN": 3.52, "HISS": 3.55, "r²SCAN": 1.67}, "level_above_valence_band_eV": {"HSE06": 1.54, "DD-r²SCAN": 2.07, "HISS": 2.11, "r²SCAN": 0.76}, "distance_between_the_minima_u½Å": {"HSE06": 3.03, "DD-r²SCAN": 3.09, "HISS": 3.36, "r²SCAN": 2.73}, "longest_move_of_an_atom_Å": {"HSE06": 0.23, "DD-r²SCAN": 0.23, "HISS": 0.28, "r²SCAN": 0.18}, "part_of_each_relaxation_energy_from_ions_beyond_the_cell_eV": 0.22, "states": [{"charge": 2, "net_spin_μB": 1, "structure_in_HSE06": "One N lies 0.77 Å from a 4-fold site of O, with 1 O at 1.38 Å and 3 In at 2.30 to 2.32 Å. Of the host's other atoms, these have drawn apart: In–O from 2.23 to 3.29 Å.", "relaxation_energy_eV": {"HSE06": 1.2, "DD-r²SCAN": 1.3, "HISS": 1.39, "r²SCAN": 0.98}, "phonon_energy_meV": {"HSE06": 30, "DD-r²SCAN": 31, "HISS": 28, "r²SCAN": 32}, "Huang_Rhys_factor": {"HSE06": 36.0, "DD-r²SCAN": 38.0, "HISS": 45.0, "r²SCAN": 27.0}}, {"charge": 1, "net_spin_μB": 0, "structure_in_HSE06": "One N lies 0.77 Å from a 4-fold site of O, with 1 O at 1.55 Å and 3 In at 2.10 to 2.28 Å. Of the host's other atoms, these have drawn apart: In–O from 2.23 to 3.10 Å.", "relaxation_energy_eV": {"HSE06": 1.33, "DD-r²SCAN": 1.43, "HISS": 1.54, "r²SCAN": 1.13}, "phonon_energy_meV": {"HSE06": 34, "DD-r²SCAN": 35, "HISS": 35, "r²SCAN": 33}, "Huang_Rhys_factor": {"HSE06": 36.0, "DD-r²SCAN": 38.0, "HISS": 41.0, "r²SCAN": 30.0}}], "electron_capture": {"reaction": "N_O(+2) + e⁻ → N_O(+1)", "centre": "attractive", "energy_released_eV": {"HSE06": 1.07, "DD-r²SCAN": 1.45, "HISS": 1.43, "r²SCAN": 0.9}, "barrier_on_the_curves_eV": {"HSE06": 0.01, "DD-r²SCAN": 0.0, "HISS": 0.0, "r²SCAN": 0.01}, "Marcus's_barrier_eV": {"HSE06": 0.01, "DD-r²SCAN": 0.0, "HISS": 0.0, "r²SCAN": 0.01}, "absorbed_light_that_frees_the_carrier_eV": {"HSE06": 2.27, "DD-r²SCAN": 2.75, "HISS": 2.82}, "doubts_on_the_cross_section": "The coupling along the line is very weak, as it is where symmetry forbids it, so other vibrations, or a band just past the edge, may carry the capture. An attractive centre often captures much faster through its hydrogen-like states.", "direct_multiphonon_cross_section_at_300_K_cm²": {"HSE06": 1.3e-16, "DD-r²SCAN": 2.6e-16, "HISS": 2.6e-16, "r²SCAN": 1.3e-16}, "its_range_among_the_hybrids_in_decades": 0.3, "in_HSE06": {"coupling_eV_per_u½Å": 0.0013, "coupling_taken_at": "N_O(+1)", "Sommerfeld_factor_at_300_K": 14.0, "coefficient_at_300_K_cm³_per_s": 3.4e-09, "cross_section_cm²": {"150 K": 2.8e-16, "450 K": 8.5e-17}, "its_activation_energy_near_300_K_eV": -0.03}}, "hole_capture": {"reaction": "N_O(+1) + h⁺ → N_O(+2)", "centre": "repulsive", "energy_released_eV": {"HSE06": 1.54, "DD-r²SCAN": 2.07, "HISS": 2.11, "r²SCAN": 0.76}, "barrier_rests_on_an_extended_curve_in": "HISS", "barrier_on_the_curves_eV": {"HSE06": 0.03, "r²SCAN": 0.02}, "Marcus's_barrier_eV": {"HSE06": 0.01, "DD-r²SCAN": 0.09, "HISS": 0.07, "r²SCAN": 0.02}, "emitted_light_eV": {"HSE06": 0.33, "DD-r²SCAN": 0.77, "HISS": 0.72}, "its_width_at_0_K_eV": {"DD-r²SCAN": 0.5, "HISS": 0.51}, "absorbed_light_that_frees_the_carrier_eV": {"DD-r²SCAN": 3.5}, "doubts_on_the_cross_section": "With the coupling at N_O(+1) instead, HSE06 gives 3.9e-22 cm². A point charge overstates the repulsion of so heavy or weakly screened a carrier.", "direct_multiphonon_cross_section_at_300_K_cm²": {"HSE06": 4e-21, "DD-r²SCAN": 1.6e-22, "HISS": 4e-22, "r²SCAN": 4e-21}, "its_range_among_the_hybrids_in_decades": 1.4, "in_HSE06": {"coupling_eV_per_u½Å": 0.0068, "coupling_taken_at": "N_O(+2)", "Sommerfeld_factor_at_300_K": 3.1e-06, "coefficient_at_300_K_cm³_per_s": 2.1e-14, "cross_section_cm²": {"150 K": 7.1e-23, "450 K": 2.6e-20}, "its_activation_energy_near_300_K_eV": 0.13}}, "agreement_between_methods": {"the_level_lies": {"in the gap's upper half": "HSE06, DD-r²SCAN and HISS", "in the gap's lower half": "r²SCAN"}, "the_lower_barrier_on_the_curves_is": {"neither, within 0.05 eV or both too high": "HSE06 and r²SCAN", "the electron's": "DD-r²SCAN and HISS"}, "the_electron's_capture_is": {"not inverted": "HSE06, HISS and r²SCAN", "inverted": "DD-r²SCAN"}, "the_hole's_capture_is": {"inverted": "HSE06, DD-r²SCAN and HISS", "not inverted": "r²SCAN"}, "range_of_λ_among_the_hybrids_as_percent_of_its_mean": 14}, "atoms_in_HSE06": {"orbital_that_takes_the_carrier": "By Löwdin's projections at x = 0.5 and one k-point, which can make like atoms differ, it has 51% on N1 (mostly p) and 24% on O1 (mostly p), and 1% on the half of the atoms that is furthest from the defect.", "bonds_and_near_distances_that_change_most_Å_from_+2_to_+1": ["O1–In5 2.520 → 2.303", "In2–N1 2.314 → 2.100", "In4–O1 2.478 → 2.267", "O1–N1 1.380 → 1.555", "O1–In2 2.208 → 2.288", "In3–O3 2.174 → 2.235"], "columns": "atom | place at x = 0, in Å from the defect's middle | move to x = 1, in Å | moments at x = 0 and 1, in μB | Bader charges likewise", "nearest_atoms": ["N1 | 0.00 0.00 0.00 | -0.03 -0.03 -0.10 | 0.56 0.00 | -0.57 -0.93", "O1 | -0.93 -1.02 -0.06 | -0.13 -0.16 0.09 | 0.26 0.00 | -0.81 -0.95", "In1 | -0.61 1.96 1.04 | 0.00 -0.10 -0.04 | 0.01 0.00 | 1.94 1.92", "In2 | -0.53 -0.57 -2.18 | 0.04 0.05 0.10 | 0.04 0.00 | 1.95 1.92", "In3 | 2.04 -0.32 1.07 | -0.10 0.01 -0.04 | 0.01 0.00 | 1.94 1.93", "O2 | 0.80 0.97 2.40 | -0.01 0.01 0.06 | 0.04 0.00 | -1.29 -1.31", "In4 | -0.46 -3.16 1.09 | -0.01 0.06 -0.01 | 0.00 0.00 | 1.97 1.98", "In5 | -3.15 -0.83 1.12 | 0.07 -0.03 -0.02 | 0.00 0.00 | 1.96 1.97", "O3 | 3.57 0.53 2.35 | -0.03 -0.01 -0.02 | 0.00 0.00 | -1.31 -1.31"]}, "curves_in_HSE06": {"columns": "x | Q in u½Å | the cell's energy in eV above its own minimum, of N_O(+2) | of N_O(+1). Brackets mark a point that the curve leaves out, as one charge's electrons are changing their state there or before it, and a dash one that wasn't obtained.", "points": ["-1.67 | -5.05 | (2.049) | –", "-1.19 | -3.61 | 1.386 | –", "-0.78 | -2.35 | 0.597 | (2.563)", "-0.38 | -1.13 | 0.140 | (1.854)", "0.00 | 0.00 | 0.000 | 1.107", "0.25 | 0.76 | 0.062 | 0.647", "0.50 | 1.51 | 0.248 | 0.296", "0.75 | 2.27 | 0.557 | 0.076", "1.00 | 3.03 | 0.982 | 0.000", "1.34 | 4.06 | 1.727 | 0.152", "1.67 | 5.06 | (2.479) | 0.615", "2.00 | 6.05 | – | 1.418", "2.33 | 7.05 | – | 2.622"]}, "host_crystal": {"primitive_cell_Å": ["5.0785 5.0785 5.0785", "5.0785 -5.0785 -5.0785", "-5.0785 5.0785 -5.0785"], "supercell_matrix": [[-1, 1, 0], [-1, -1, -2], [-1, -2, -1]], "nearest_image_Å": 14.4, "means_over_directions_in_r²SCAN": {"optical_permittivity": 4.31, "static_permittivity": 10.5, "mean_longitudinal_optical_phonon_meV": 70}, "masses_of_one_band_and_valley_in_HSE06": {"electron": {"density_of_states": 0.22, "harmonic_mean": 0.22}, "hole": {"density_of_states": 5.0, "harmonic_mean": 4.4}}}, "notes_on_the_results": {"notes_with_values_in_HSE06_unless_they_name_another_method": ["N_O(+1) is never the lowest charge (a negative U), by at least 0.04 eV: +2 and 0 are equal at 1.50 eV from the valence band's edge."]}, "run_times": ["HSE06 relaxation and search for lower electronic states in our DFT code, 3 runs (160 atoms): 23 to 32 s each on one H100.", "HSE06 in our DFT code: both charges' relaxations, the points of both curves, and the searches for lower electronic states (160 atoms): 232 s on one H100.", "HSE06 relaxation of the perfect supercell, and band edges in the primitive cell, in our DFT code (160 atoms): 18 s on one H200.", "HSE06 electron–phonon couplings with the band edges in our DFT code (160 atoms): 243 s on one H100.", "DD-r²SCAN in our DFT code: both charges' relaxations, the points of both curves, and the searches for lower electronic states (160 atoms): 295 s on one H100.", "DD-r²SCAN relaxation of the perfect supercell, and band edges in the primitive cell, in our DFT code (160 atoms): 17 s on one H100.", "HISS in our DFT code: both charges' relaxations, the points of both curves, and the searches for lower electronic states (160 atoms): 316 s on one H100.", "HISS relaxation of the perfect supercell, and band edges in the primitive cell, in our DFT code (160 atoms): 38 s on one H200.", "r²SCAN in our DFT code: both charges' relaxations, the points of both curves, and the searches for lower electronic states (160 atoms): 1,064 s on 32 vCPUs (AMD EPYC 9755).", "r²SCAN relaxation of the perfect supercell, and band edges in the primitive cell, in our DFT code (160 atoms): 28 s on 32 vCPUs (AMD EPYC)."]}